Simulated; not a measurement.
{"formula": "Hf3Fe2", "space_group": "P4/mmm", "property": "altermagnetism and spin splitting", "method": {"name": "r²SCAN", "program": "dft", "known_error": "Its classing of a given order agreed with a second analysis for all 137 antiferromagnets in our tests, so it is as sure as the calculated order and structure."}, "notes": ["The values leave out spin–orbit coupling.", "The remaining notes are on the crystal's structure and ground state.", "r²SCAN puts the magnetic metals Cr, Fe and Co too low in energy beside many of their compounds, so one that has been made can seem unstable, most of all where that element is among its competing phases.", "r²SCAN can give a metal moments that are too large, or that the real one lacks, and can choose the wrong order."], "values": {"is_altermagnet": false, "largest_spin_moment_within_a_sphere_μB": 1.26}, "structure": {"cell": {"a": 3.174, "c": 16.711}, "sites": [["Hf", "1a", 0, 0, 0], ["Hf", "1d", 0.5, 0.5, 0.5], ["Hf", "2g", 0, 0, 0.1853], ["Hf", "2g", 0, 0, 0.37], ["Fe", "2h", 0.5, 0.5, 0.093], ["Fe", "2h", 0.5, 0.5, 0.2795]], "relaxed_in": "r²SCAN", "starting_structure": "a calculated one from the Alexandria database"}, "ground_state": {"method": "r²SCAN", "program": "dft", "energy_above_hull_meV_per_atom": 76, "magnetic_order": "antiferromagnetic"}, "notes_on_the_results": {"notes": ["In the calculated order, spins are opposed in all of the Fe1–Fe1 pairs at 3.11 Å and in all of the Fe1–Fe2 pairs at 3.12 Å. An element's sites are numbered as they come in the structure. The real crystal's pattern can be another.", "It isn't an altermagnet, since a translation takes one spin's atoms to the other's, which makes the two spins' bands the same at every k-point. None of the orders that were searched is one."]}}